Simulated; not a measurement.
{"formula": "Nb2Mn3Ge", "space_group": "P6_3/mmc", "property": "relaxed structure and formation energy", "method": {"name": "r²SCAN", "program": "dft", "known_error": "On magnetic metals in our tests, it missed measured formation enthalpies by 0.08 eV per atom and volumes by 2% on average. Its competing phases and elements may have used any of our builds. Put on one zero, their energies agreed within 0.13 meV per atom in nine of ten, but about one magnetic run in fifty ended in another state."}, "notes": ["A learned potential took the relaxation's first steps, and DFT finished it. No distortion of lower symmetry was looked for, except any that an order of spins or orbitals brings, so the crystal may be unstable against one.", "The hull is built from a list of measured and predicted phases of these elements, in the same method. Most of those were relaxed by a learned potential and then loosely by DFT, which in a few left the potential's cell as it was.", "In our tests the cohesive energies of 22 transition metals missed by 0.4 eV per atom on average, and a compound carries its elements' errors in proportion.", "The states at the Fermi level are averaged over about 0.1 eV.", "The formation energy is relative to bcc Nb, antiferromagnetic δ-Mn (lower in r²SCAN than its usual form) and diamond Ge.", "Our list of phases has no other structure of this formula, so none was compared.", "r²SCAN can give a metal moments that are too large, or that the real one lacks, and can choose the wrong order."], "caution": "Some of these results are doubtful; see the notes after them.", "values": {"formation_energy_eV_per_atom": -0.24, "energy_above_hull_meV_per_atom": 16, "cohesive_energy_eV_per_atom": 4.64, "band_gap_eV": 0.0, "states_at_fermi_level_per_eV_per_atom": 0.66, "unenhanced_sommerfeld_coefficient_mJ_per_K2_per_mol_of_atoms": 1.55, "density_g_per_cm3": 7.97, "volume_Å3_per_atom": 14.7, "magnetic_order": "antiferromagnetic", "kind_of_order_is_decided_in_this_method": true, "net_moment_μB_per_formula_unit": 0.0, "dimensions_of_bonding": 3, "is_polar": false, "nearest_neighbours_Å": {"Mn–Mn": 2.41, "Mn–Ge": 2.53, "Nb–Mn": 2.92}, "neighbours": {"Nb": "9 Mn (3 at 2.92 and 6 at 2.93 Å), 3 Ge at 2.92 Å and 4 Nb (3 at 3.06 and 1 at 3.07 Å)", "Mn": "4 Mn (2 at 2.41 and 2 at 2.57 Å), 2 Ge at 2.53 Å and 6 Nb (2 at 2.92 and 4 at 2.93 Å) [icosahedron]", "Ge": "6 Mn at 2.53 Å and 6 Nb at 2.92 Å [icosahedron]"}, "lowest_mixture_of_other_formulas": [{"formula": "Nb2Ge", "space_group": "Pnma", "share_of_atoms": 0.5, "formation_energy_eV_per_atom": -0.511, "structure_is_from": "Alexandria"}, {"formula": "Mn", "share_of_atoms": 0.5}], "energy_above_that_mixture_meV_per_atom": 16}, "structure": {"cell": {"a": 4.981, "c": 8.208}, "sites": [["Nb", "4f", "1/3", "2/3", 0.0629], ["Mn", "6h", 0.828, 0.656, 0.25], ["Ge", "2a", 0, 0, 0]], "relaxed_in": "r²SCAN", "before_relaxation": {"source": "a calculated one from the Alexandria database", "space_group": "P6_3/mmc", "cell": {"a": 4.904, "c": 7.996}, "sites": [["Nb", "4f", "1/3", "2/3", 0.0645], ["Mn", "6h", 0.8262, 0.6524, 0.25], ["Ge", "2a", 0, 0, 0]]}}, "notes_on_the_results": {"notes": ["The relaxed crystal is itself among the listed phases, one built by analogy with a form of Nb₂Co₃Ge.", "A non-collinear magnetic order, of which none was calculated, is likely to be lower.", "In its magnetic order, a distortion strains the crystal by up to 0.4% and shifts atoms by up to 0.08 Å, which is averaged out in the structure that is given."]}, "run_times": {"relaxation_and_ground_state": ["The learned potential PET-OMat, first guess at the structure, which DFT may not use (12 atoms): 10 s on 4 vCPUs (AMD EPYC).", "r²SCAN single point, 6 runs (12 atoms, spin-polarised): from 21 s (75 k-points) to 48 s (240 k-points, light settings) on 4 vCPUs (AMD EPYC), summing to 3.5 min.", "r²SCAN relaxation, 10 runs (spin-polarised): from 19 s (12 atoms, 320 k-points, 7 steps) to 60 s (24 atoms, 128 k-points, 7 steps) on 16 vCPUs (AMD EPYC), summing to 6.0 min.", "r²SCAN single point, 13 runs (12 atoms): from 9 s (75 k-points, spin-polarised) to 34 s (245 k-points, spin-polarised, light settings) on 4 vCPUs (AMD EPYC), summing to 4.8 min.", "r²SCAN single point, 26 runs (spin-polarised): from 7 s (12 atoms, 245 k-points, light settings) to 49 s (24 atoms, 240 k-points) on 16 vCPUs (AMD EPYC), summing to 7.3 min.", "r²SCAN single point with band energies (24 atoms, 240 k-points, bands at 203 k-points, spin-polarised): 2.1 min on 16 vCPUs (AMD EPYC).", "Together these used 4.6 vCPU-hours."]}}